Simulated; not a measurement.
{"formula": "TaPd8Al2", "space_group": "C2/m", "property": "Bader charges", "method": {"name": "r²SCAN, with Bader's analysis of the density", "program": "our DFT code", "known_error": "In our tests on over 100 crystals, our DFT code's and VASP's mean charges of an element differed by 0.01 e in the median, and by about 0.3 e at most, in perchlorates, where our DFT code's match a calculation with all the electrons."}, "notes": ["Sites are numbered by element in the order of the structure's list, and are given only where an element's atoms differ by 0.05 e or more.", "A Bader charge is not an oxidation state: in a salt it's usually smaller, and in an alloy it also counts how the atoms share the space.", "Our own script averages the atoms' charges, and gives any maximum of the density on a bond between two like atoms of a non-metal or metalloid to those atoms.", "Electrons between the atoms, as in an electride, count as an atom's unless the density has a maximum there.", "The values leave out spin–orbit coupling."], "values": {"mean_charges_e": {"Ta": 1.62, "Pd": -0.68, "Al": 1.89}, "charges_of_unlike_sites_e": {"Pd1": -0.87, "Pd2": -0.64, "Pd3": -0.73, "Pd4": -0.47}, "mean_basin_volumes_Å3": {"Ta": 13.0, "Pd": 17.2, "Al": 6.2}}, "structure": {"cell": {"a": 13.735, "b": 4.032, "c": 6.295, "beta": 110.75}, "sites": [["Ta", "2a", 0, 0, 0], ["Pd", "4i", 0.1099, 0, 0.4599], ["Pd", "4i", 0.1779, 0, 0.9283], ["Pd", "4i", 0.35, 0, 0.7945], ["Pd", "4i", 0.4618, 0, 0.2686], ["Al", "4i", 0.2859, 0, 0.3446]], "relaxed_in": "r²SCAN", "starting_structure": "a calculated one from the Alexandria database"}, "ground_state": {"method": "r²SCAN", "program": "our DFT code", "energy_above_hull_meV_per_atom": 57, "magnetic_order": "none"}, "run_times": {"this_property": ["Our DFT code, r²SCAN single point with Bader charges (11 atoms, 576 k-points): 23 s on 16 vCPUs (Intel Xeon)."]}}